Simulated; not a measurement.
{"formula": "LiVO2(TeO3)", "space_group": "P2_12_12_1", "property": "Bader charges", "method": {"name": "r²SCAN, with Bader's analysis of the density", "program": "our DFT code", "known_error": "In our tests on over 100 crystals, our DFT code's and VASP's mean charges of an element differed by 0.01 e in the median, and by about 0.3 e at most, in perchlorates, where our DFT code's match a calculation with all the electrons."}, "notes": ["Sites are numbered by element in the order of the structure's list, and are given only where an element's atoms differ by 0.05 e or more.", "A Bader charge is not an oxidation state: in a salt it's usually smaller, and in an alloy it also counts how the atoms share the space.", "Our own script averages the atoms' charges, and gives any maximum of the density on a bond between two like atoms of a non-metal or metalloid to those atoms.", "The values leave out spin–orbit coupling.", "The remaining notes are on the crystal's structure and ground state.", "In a chromate or an alkali metal's vanadate, the gap in r²SCAN can be too wide, as four were by 15 to 23% in our tests."], "caution": "The crystal's structure or ground state is in some doubt; see the notes after the results.", "values": {"mean_charges_e": {"Li": 0.91, "V": 2.29, "Te": 2.46, "O": -1.13}, "charges_of_unlike_sites_e": {"O1": -1.01, "O2": -1.24, "O3": -1.22, "O4": -1.2, "O5": -1.01}, "mean_basin_volumes_Å3": {"Li": 3.2, "V": 7.2, "Te": 17.2, "O": 14.9}}, "structure": {"cell": {"a": 5.132, "b": 8.331, "c": 9.577}, "sites": [["Li", "4a", 0.037, 0.1195, 0.0262], ["V", "4a", 0.0419, 0.4767, 0.1482], ["Te", "4a", 0.037, 0.1845, 0.6466], ["O", "4a", 0.1589, 0.508, 0.3094], ["O", "4a", 0.1647, 0.0238, 0.5312], ["O", "4a", 0.1843, 0.6758, 0.0811], ["O", "4a", 0.2156, 0.1006, 0.8077], ["O", "4a", 0.2124, 0.3244, 0.0897]], "relaxed_in": "r²SCAN", "starting_structure": "a calculated one from the Materials Project"}, "ground_state": {"method": "r²SCAN", "program": "our DFT code", "energy_above_hull_meV_per_atom": 0, "magnetic_order": "none"}, "notes_on_the_results": {"notes": ["The remaining notes are on the crystal's structure and ground state.", "Learned potentials relaxed some other structures of this formula and put them higher, and DFT didn't calculate them, so one may still be lower."]}, "run_times": {"this_property": ["Our DFT code, r²SCAN single point with Bader charges (32 atoms, 108 k-points): 48 s on 16 vCPUs (AMD EPYC)."]}}